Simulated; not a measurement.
{"formula": "Mn2Rh3Pt3", "space_group": "Pmmm", "property": "plasma frequency and Fermi velocity", "method": {"name": "r²SCAN", "program": "The DFT code and BoltzTraP2 26.3.1", "known_error": "In our tests on 28 metals, its plasma frequencies missed the measured ones by 13% in the median and were mostly too high, most of all in the magnets Fe and FeSn, at 1.7 and 2.6 times the measured."}, "notes": ["BoltzTraP2 interpolated the bands from 15136 irreducible k-points. The sums over the Fermi surface are at 300 K, without spin–orbit coupling. The plasma frequency is Drude's, unscreened. All electrons are taken to have one mean free path λ, which isn't calculated. Correlations that make electrons heavier are left out.", "These are the figures of the magnetic order that is given, and can change much with that order.", "The remaining notes are on the crystal's structure and ground state.", "r²SCAN can give a metal moments that are too large, or that the real one lacks, and can choose the wrong order."], "values": {"plasma_frequency_eV": 4.28, "rms_fermi_velocity_1e5_m_per_s": 3.68, "resistivity_times_mean_free_path_1e-16_ohm_m2": 11.1, "lowest_plasma_frequency_eV": 3.98, "highest_plasma_frequency_eV": 4.46, "resistivity_times_mean_free_path_along_best_axis_1e-16_ohm_m2": 10.7, "resistivity_times_mean_free_path_along_worst_axis_1e-16_ohm_m2": 11.8}, "structure": {"cell": {"a": 3.851, "b": 3.881, "c": 7.679}, "sites": [["Mn", "2q", 0, 0, 0.2479], ["Rh", "1b", 0.5, 0, 0], ["Rh", "1d", 0.5, 0, 0.5], ["Rh", "1e", 0, 0.5, 0], ["Pt", "1g", 0, 0.5, 0.5], ["Pt", "2t", 0.5, 0.5, 0.2467]], "relaxed_in": "r²SCAN", "starting_structure": "a calculated one from the Alexandria database"}, "ground_state": {"method": "r²SCAN", "program": "dft", "energy_above_hull_meV_per_atom": 21, "magnetic_order": "antiferromagnetic"}, "notes_on_the_results": {"notes": ["The plasma frequency is 4.46 eV along a, 4.38 along c and 3.98 along b, with a root mean square of 4.28. On their own k-mesh, these sums have 0.74 states per eV and atom at the Fermi level.", "The resistivity times λ is 10.7 × 10⁻¹⁶ Ω m² along a, 11.0 along c and 11.8 along b, with a harmonic mean of 11.1."]}, "run_times": {"this_property": ["r²SCAN single point with band energies, 89 runs (16 atoms, 400 k-points, spin-polarised): from 37 s (bands at 70 k-points) to 88 s (bands at 336 k-points) on 16 vCPUs (AMD EPYC), summing to 86 min.", "BoltzTraP2, band interpolation and Boltzmann transport, 5 runs (16 atoms): from 7 s (26 bands, 70 irreducible k-points) to 74 s (28 bands, 2,682 irreducible k-points) on 4 vCPUs (AMD EPYC), summing to 2.0 min.", "BoltzTraP2, band interpolation and Boltzmann transport, 2 runs (16 atoms, 28 bands): 3.4 min (7,356 irreducible k-points) and 13 min (15,136 irreducible k-points) on 32 vCPUs (Intel Xeon).", "Together these used 32 vCPU-hours."]}}